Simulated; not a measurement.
{"formula": "Lu5Re2O12", "space_group": "C2/m", "property": "relaxed structure and formation energy", "method": {"name": "r²SCAN", "program": "our DFT code", "known_error": "On oxides and halides in our tests, it missed measured formation enthalpies by 0.07 eV per atom and volumes by 1% on average. Its competing phases and elements may have used any of our builds. Put on one zero, their energies agreed within 0.13 meV per atom in nine of ten, but about one magnetic run in fifty ended in another state."}, "notes": ["A learned potential took the relaxation's first steps, and DFT finished it. No distortion of lower symmetry was looked for, except any that an order of spins or orbitals brings, so the crystal may be unstable against one.", "The values with spin–orbit coupling rest on a further run, with no atom moved and the spins started along c. All the others leave it out. In our tests on six compounds, our DFT code and VASP differed by 0.01 eV per atom on average in the coupling's effect on the formation energy.", "The hull is built from a list of measured and predicted phases of these elements, in the same method. Most of those were relaxed by a learned potential and then loosely by DFT, which in a few left the potential's cell as it was.", "In our tests the cohesive energies of 22 transition metals missed by 0.4 eV per atom on average, and a compound carries its elements' errors in proportion.", "A label such as Lu1 counts that element's sites, in the structure's order.", "The formation energy is relative to hcp Lu (ferromagnetic in r²SCAN, unlike the real metal; the moments lower that metal by about 25 meV per Lu atom), hcp Re and O₂ molecules.", "Our list of phases has no other structure of this formula, so none was compared.", "The relaxed crystal is itself among the listed phases, one from the Materials Project.", "Its gap is called direct or indirect in the zone of the magnetic cell, which is twice as large as the crystal's primitive cell and folds its bands.", "Its band edges weren't searched for again with spin–orbit coupling, so its gap with that may be too wide. Its two gaps alone don't show whether spin–orbit coupling has inverted the bands.", "r²SCAN can choose the wrong magnetic order, or give one to a crystal that really has none."], "caution": "Some of these results are doubtful; see the notes after them.", "structure": {"cell": {"a": 12.159, "b": 5.562, "c": 7.366, "beta": 107.9}, "sites": [["Lu", "2a", 0, 0, 0], ["Lu", "4i", 0.3022, 0, 0.1402], ["Lu", "4i", 0.3143, 0, 0.6777], ["Re", "4h", 0, 0.2136, 0.5], ["O", "4i", 0.0028, 0, 0.2919], ["O", "4i", 0.4994, 0, 0.3193], ["O", "8j", 0.1531, 0.2524, 0.0719], ["O", "8j", 0.1669, 0.2543, 0.5873]], "relaxed_in": "r²SCAN", "before_relaxation": {"source": "a calculated one from the Materials Project", "space_group": "C2/m", "cell": {"a": 12.07, "b": 5.554, "c": 7.322, "beta": 107.92}, "sites": [["Lu", "2a", 0, 0, 0], ["Lu", "4i", 0.3014, 0, 0.1394], ["Lu", "4i", 0.3144, 0, 0.6799], ["Re", "4h", 0, 0.2155, 0.5], ["O", "4i", 0.0035, 0, 0.2898], ["O", "4i", 0.4996, 0, 0.3161], ["O", "8j", 0.1532, 0.2524, 0.0712], ["O", "8j", 0.1689, 0.2556, 0.5894]]}}, "values": {"formation_energy_eV_per_atom": -3.149, "energy_above_hull_meV_per_atom": 0, "cohesive_energy_eV_per_atom": 6.88, "band_gap_eV": 0.12, "gap_is_direct": false, "least_direct_gap_eV": 0.15, "density_g_per_cm3": 10.08, "volume_Å3_per_atom": 12.48, "magnetic_order": "antiferromagnetic", "kind_of_order_is_decided_in_this_method": true, "net_moment_μB_per_formula_unit": 0.0, "formation_energy_with_spin_orbit_eV_per_atom": -3.139, "band_gap_with_spin_orbit_eV": 0.07, "dimensions_of_bonding": 3, "is_polar": false, "nearest_neighbours_Å": {"Re–O": 1.94, "Lu–O": 2.14}, "neighbours": {"Lu1": "6 O (2 at 2.14 and 4 at 2.26 Å) [LuO₆ octahedron, angles 77 to 103°]", "Lu2 and Lu3": "7 O at 2.22 to 2.45 Å", "Re": "6 O (2 at 1.94, 2 at 1.95 and 2 at 2.07 Å) and 1 Re at 2.38 Å [ReO₆ octahedron, angles 80 to 105°]", "O1": "2 Re at 1.95 Å and 1 Lu at 2.14 Å", "O2": "2 Re at 2.07 Å and 2 Lu at 2.26 and 2.36 Å", "O3": "4 Lu at 2.22 to 2.27 Å", "O4": "1 Re at 1.94 Å and 3 Lu (1 at 2.22, 1 at 2.36 and 1 at 2.45 Å)"}, "shortest_distances_of_other_pairs_Å": {"Lu–Re": 3.34, "Lu–Lu": 3.45}, "lowest_mixture_of_other_formulas": [{"formula": "Lu6ReO12", "space_group": "R-3", "share_of_atoms": 0.5, "formation_energy_eV_per_atom": -3.436, "structure_is_by_analogy": true}, {"formula": "Lu2O3", "space_group": "Ia-3", "share_of_atoms": 0.263, "formation_energy_eV_per_atom": -3.86, "structure_is_from": "the Materials Project"}, {"formula": "ReO2", "space_group": "Pbcn", "share_of_atoms": 0.237, "formation_energy_eV_per_atom": -1.644, "structure_is_from": "the Materials Project"}], "energy_above_that_mixture_meV_per_atom": -26}, "notes_on_the_results": {"notes": ["Through its 6 O, Lu1 shares edges with 2 Lu, and corners with 8 Lu (Lu–O–Lu 120 to 125°) and 4 Re. Through its 7 O, Lu2 shares edges with 7 Lu and 2 Re, and corners with 3 Lu. Through its 7 O, Lu3 shares edges with 6 Lu and 2 Re, and corners with 3 Lu and 2 Re. Through its 6 O, Re shares edges with 4 Lu and 2 Re, and corners with 4 Lu.", "In r²SCAN, a gap as narrow as this crystal's is often half the real one, or less."]}, "run_times": {"relaxation_and_ground_state": ["Our DFT code, r²SCAN single point, 21 runs: from 15 s (19 atoms, 36 k-points, spin-polarised) to 5.1 min (38 atoms, 50 k-points, spin-polarised, light settings) on 4 vCPUs, summing to 25 min.", "Our DFT code, r²SCAN relaxation (19 atoms, 100 k-points, spin-polarised, 6 steps): 40 s on 4 vCPUs (AMD EPYC 9R45).", "Our DFT code, r²SCAN relaxation (38 atoms, 48 k-points, spin-polarised, 6 steps): 70 s on 16 vCPUs (Intel Xeon).", "Our DFT code, r²SCAN single point with band energies, 2 runs (38 atoms, 105 k-points, spin-polarised): 5 s (bands at 49 k-points) and 5 s (bands at 102 k-points) on one H100 GPU.", "Our DFT code, r²SCAN single point with band energies (38 atoms, 105 k-points, bands at 22 k-points, spin-polarised): 2.8 min on 4 vCPUs (Intel Xeon 6975P-C).", "Our DFT code, r²SCAN single point with band energies (38 atoms, 32 k-points, bands at 13 k-points, spin-polarised): 24 s on 16 vCPUs (Intel Xeon).", "Our DFT code, r²SCAN+SOC single point with band energies (38 atoms, 32 k-points, bands at 13 k-points): 9.4 min on 16 vCPUs (AMD EPYC).", "Together these used 4.9 vCPU-hours and 10 s of an H100."]}}